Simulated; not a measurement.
{"series": "Knocking atoms off Si(111), with one H on each top Si atom, along the normal", "what_changes": "the kicked atoms", "about": "These values are gathered from the members' own records, and the series may have further members that aren't given here. A pair of members is compared in the methods that have both. The methods disagree on it if two put it in opposite orders, each by more than any stated margin, and it's otherwise too close to tell if one is within that margin. Signs are counted likewise. A percentage is null where the mean size is within the margin. Agreement between methods doesn't show that they're right.", "quantities": [{"quantity": "the least kick that takes it off, in eV", "methods_and_checks": ["Molecular dynamics in r²SCAN in VASP, on few k-points, with each threshold found to within 3%. Where surfaces are compared, each has one site, chosen for its few bonds to the host, and beside a foreign atom if any is. It needn't be the easiest site. A group's atoms all get the same velocity, and the threshold for a recoil of just one of them could be quite different. A sample was searched again in other functionals. Three thresholds in r²SCAN were checked against electron-beam damage. A threshold's largest part is the energy to free an atom, which was checked by 24 elements' cohesive energies, without zero-point or spin–orbit terms. In r²SCAN those are a mean of 0.36 eV (6%) off, and the differences between elements 0.51 eV (25%), of which 94% have the right sign. The three thresholds meet the marks that were set beforehand, but those differences miss theirs, of 20%, so a comparison between elemental solids is rough."], "members": [{"member": "H from atom 63, with 1 bond to Si", "r²SCAN": 3.55}, {"member": "Si from atom 36, with 4 bonds to Si", "r²SCAN": 12.9}, {"member": "SiH from atom 45, with 3 bonds to Si", "r²SCAN": 8.51}]}, {"quantity": "the frozen removal energy, in eV", "methods_and_checks": ["In VASP, on few k-points. The energy to take the kicked atoms far away with every atom frozen, theirs and the slab's, as single points on the r²SCAN structure. The slab and the free atoms are each neutral, and each the lowest that a few starting spins led to. The other methods start from r²SCAN's electronic states, and only rVV10 has long-range dispersion. Nothing relaxes, so it's more than a desorption energy. It can't be measured."], "members": [{"member": "H from atom 63, with 1 bond to Si", "r²SCAN": 3.51, "r²SCAN+rVV10": 3.52, "PBEsol": 3.51, "RPBE": 3.36, "HSE06": 3.5}, {"member": "Si from atom 36, with 4 bonds to Si", "r²SCAN": 9.27, "r²SCAN+rVV10": 9.42, "PBEsol": 9.24, "RPBE": 8.4, "HSE06": 9.51}, {"member": "SiH from atom 45, with 3 bonds to Si", "r²SCAN": 6.95, "r²SCAN+rVV10": 7.11, "PBEsol": 6.85, "RPBE": 6.1, "HSE06": 7.1}], "agreement": {"margin": 0.1, "all methods": {"on_each_member's_sign": {"agree": 3, "disagree": 0}, "on_each_pair's_order": {"agree": 3, "disagree": 0}}, "r²SCAN+rVV10 against r²SCAN": {"on_each_member's_sign": {"agree": 3, "disagree": 0}, "on_each_pair's_order": {"agree": 3, "disagree": 0}, "mean_difference": 0.107, "mean_absolute_difference_as_percent_of_the_mean_size": 1.6, "mean_absolute_difference_in_changes_between_members_as_percent_of_their_mean_size": 2.6}, "PBEsol against r²SCAN": {"on_each_member's_sign": {"agree": 3, "disagree": 0}, "on_each_pair's_order": {"agree": 3, "disagree": 0}, "mean_difference": -0.0433, "mean_absolute_difference_as_percent_of_the_mean_size": 0.7, "mean_absolute_difference_in_changes_between_members_as_percent_of_their_mean_size": 1.7}, "RPBE against r²SCAN": {"on_each_member's_sign": {"agree": 3, "disagree": 0}, "on_each_pair's_order": {"agree": 3, "disagree": 0}, "mean_difference": -0.623, "mean_absolute_difference_as_percent_of_the_mean_size": 9.5, "mean_absolute_difference_in_changes_between_members_as_percent_of_their_mean_size": 12.5}, "HSE06 against r²SCAN": {"on_each_member's_sign": {"agree": 3, "disagree": 0}, "on_each_pair's_order": {"agree": 3, "disagree": 0}, "mean_difference": 0.127, "mean_absolute_difference_as_percent_of_the_mean_size": 2.0, "mean_absolute_difference_in_changes_between_members_as_percent_of_their_mean_size": 4.3}}}]}